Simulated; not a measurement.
{"formula": "C7H5FN2S", "space_group": "P2_1/c", "property": "Bader charges", "method": {"name": "r²SCAN+rVV10, with Bader's analysis of the density", "program": "our DFT code", "known_error": "In our tests on over 100 crystals, our DFT code's and VASP's mean charges of an element differed by 0.01 e in the median, and by about 0.3 e at most, in perchlorates, where our DFT code's match a calculation with all the electrons."}, "notes": ["Sites are numbered by element in the order of the structure's list, and are given only where an element's atoms differ by 0.05 e or more.", "A Bader charge is not an oxidation state: in a salt it's usually smaller, and in an alloy it also counts how the atoms share the space.", "Our own script averages the atoms' charges, and gives any maximum of the density on a bond between two like atoms of a non-metal or metalloid to those atoms.", "The remaining notes are on the crystal's structure and ground state.", "In a crystal of molecules, the gap in r²SCAN+rVV10 was typically 35 to 45% narrower than by G₀W₀ in our tests."], "structure": {"cell": {"a": 14.822, "b": 3.831, "c": 11.622, "beta": 92.26}, "sites": [["C", "4e", 0.0906, 0.17, 0.1281], ["C", "4e", 0.2163, 0.5388, 0.5578], ["C", "4e", 0.254, 0.102, 0.1611], ["C", "4e", 0.2727, 0.7052, 0.4818], ["C", "4e", 0.3454, 0.078, 0.1907], ["C", "4e", 0.3645, 0.7296, 0.5092], ["C", "4e", 0.3982, 0.59, 0.6123], ["H", "4e", 0.0138, 0.5686, 0.806], ["H", "4e", 0.0431, 0.6724, 0.4256], ["H", "4e", 0.2444, 0.6814, 0.9031], ["H", "4e", 0.3753, 0.1876, 0.2691], ["H", "4e", 0.4102, 0.6407, 0.9527], ["N", "4e", 0.0019, 0.2318, 0.1416], ["N", "4e", 0.1239, 0.0024, 0.042], ["S", "4e", 0.1693, 0.2075, 0.739], ["F", "4e", 0.4877, 0.6221, 0.638]], "relaxed_in": "r²SCAN+rVV10", "starting_structure": "a measured one from the Crystallography Open Database"}, "values": {"mean_charges_e": {"C": 0.27, "H": 0.24, "N": -1.31, "S": 0.19, "F": -0.69}, "charges_of_unlike_sites_e": {"C1": 1.11, "C2": 0.47, "C3": -0.21, "C4": -0.01, "C5": 0.04, "C6": 0.02, "C7": 0.47, "H1": 0.45, "H2": 0.51, "H3": 0.07, "H4": 0.1, "H5": 0.09}, "mean_basin_volumes_Å3": {"C": 9.5, "H": 5.1, "N": 15.9, "S": 23.7, "F": 16.8}}, "ground_state": {"method": "r²SCAN+rVV10", "program": "our DFT code", "energy_above_hull_meV_per_atom": 244, "magnetic_order": "none"}, "notes_on_the_results": {"notes": ["The remaining notes are on the crystal's structure and ground state.", "Its volume ends 6% smaller than in the measured structure from which it began. The calculation leaves out thermal and zero-point expansion."]}, "run_times": {"this_property": ["Our DFT code, r²SCAN+rVV10 single point with Bader charges (64 atoms, 64 k-points): 47 s on 16 vCPUs (Intel Xeon)."]}}